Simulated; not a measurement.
{"formula": "Sc2TiIn3", "space_group": "Cmmm", "property": "plasma frequency and Fermi velocity", "method": {"name": "r²SCAN", "program": "The DFT code and BoltzTraP2 26.3.1", "known_error": "In our tests on 28 metals, its plasma frequencies missed the measured ones by 13% in the median and were mostly too high, most of all in the magnets Fe and FeSn, at 1.7 and 2.6 times the measured."}, "notes": ["BoltzTraP2 interpolated the bands from 344 irreducible k-points. The sums over the Fermi surface are at 300 K, without spin–orbit coupling. The plasma frequency is Drude's, unscreened. All electrons are taken to have one mean free path λ, which isn't calculated. Correlations that make electrons heavier are left out.", "These are the figures of the magnetic order that is given, and can change much with that order.", "The remaining notes are on the crystal's structure and ground state.", "r²SCAN can give a metal moments that are too large, or that the real one lacks, and can choose the wrong order."], "values": {"plasma_frequency_eV": 3.46, "rms_fermi_velocity_1e5_m_per_s": 4.76, "resistivity_times_mean_free_path_1e-16_ohm_m2": 21.4, "lowest_plasma_frequency_eV": 2.75, "highest_plasma_frequency_eV": 3.93, "resistivity_times_mean_free_path_along_best_axis_1e-16_ohm_m2": 16.8, "resistivity_times_mean_free_path_along_worst_axis_1e-16_ohm_m2": 32.1, "spin_polarisation_of_current_percent": -29}, "structure": {"cell": {"a": 4.398, "b": 13.197, "c": 8.787}, "sites": [["Sc", "2a", 0, 0, 0], ["Sc", "2d", 0, 0, 0.5], ["Sc", "4i", 0, 0.3341, 0], ["Ti", "4j", 0, 0.3278, 0.5], ["In", "4l", 0, 0.5, 0.2558], ["In", "8n", 0, 0.1678, 0.255]], "relaxed_in": "r²SCAN", "starting_structure": "a calculated one from the Alexandria database"}, "ground_state": {"method": "r²SCAN", "program": "dft", "energy_above_hull_meV_per_atom": 0, "magnetic_order": "ferromagnetic"}, "notes_on_the_results": {"notes": ["The plasma frequency is 3.93 eV along a, 3.61 along b and 2.75 along c, with a root mean square of 3.46.", "The resistivity times λ is 16.8 × 10⁻¹⁶ Ω m² along a, 20.2 along b and 32.1 along c, with a harmonic mean of 21.4.", "The mean plasma frequency is 2.07 eV for the majority spin and 2.78 eV for the minority spin, which add in squares. In these sums the two spins have 0.18 and 0.25 states per eV and atom, with root-mean-square velocities of 4.35 and 5.05 × 10⁵ m/s. With one relaxation time, the current's spin polarisation is 29%, in favour of the minority spin."]}, "run_times": {"this_property": ["r²SCAN single point with band energies, 5 runs (12 atoms, 384 k-points, spin-polarised): from 28 s (bands at 66 k-points) to 53 s (bands at 320 k-points) on 16 vCPUs (AMD EPYC), summing to 3.7 min.", "BoltzTraP2, band interpolation and Boltzmann transport, 3 runs (12 atoms, 13 bands): from 5 s (66 irreducible k-points) to 9 s (144 irreducible k-points) on 4 vCPUs (Intel Xeon), summing to 22 s.", "Together these used 60 vCPU-minutes."]}}